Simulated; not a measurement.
{"formula": "Na3Li3CoBr8", "space_group": "R-3m", "property": "band gap", "method": {"name": "HSE06, without phonons or spin–orbit coupling", "program": "dft", "known_error": "In our tests on 44 magnetic insulators of 3d metals, HSE06 missed the measured gap, mostly an edge of absorption, by 0.7 eV on average, and was usually too wide."}, "notes": ["Whether the gap is direct is judged in the zone of the magnetic cell, which is twice as large as the crystal's primitive cell and folds its bands.", "Excitations within a partly filled d shell can absorb light far below this gap.", "The remaining notes are on the crystal's structure and ground state.", "r²SCAN+U+rVV10 can choose the wrong magnetic order, or give one to a crystal that really has none."], "structure": {"cell": {"a": 7.865, "c": 19.96}, "sites": [["Na", "9d", 0.5, 0, 0.5], ["Li", "9e", 0.5, 0, 0], ["Co", "3a", 0, 0, 0], ["Br", "6c", 0, 0, 0.2563], ["Br", "18h", 0.161, 0.839, 0.0735]], "relaxed_in": "r²SCAN+U+rVV10 (U = 2.3 eV on Co)", "starting_structure": "a calculated one from the Alexandria database"}, "values": {"band_gap_eV": 3.9, "gap_type": "direct", "least_direct_gap_eV": 3.9, "sizes_of_the_largest_moments_within_atomic_spheres_μB": {"Co": 2.7}}, "ground_state": {"method": "r²SCAN+U+rVV10", "program": "dft", "energy_above_hull_meV_per_atom": 14, "band_gap_eV": 2.96, "magnetic_order": "antiferromagnetic"}, "notes_on_the_results": {"notes": ["The remaining notes are on the crystal's structure and ground state.", "The spins lie 7.9 Å or more apart and hardly couple, so they would be paramagnetic at all but the lowest temperatures."]}, "run_times": {"this_property": ["HSE06 single point with band energies (30 atoms, 12 k-points, bands at 7 k-points, spin-polarised): 1.9 min on 32 vCPUs (Intel Xeon)."]}}